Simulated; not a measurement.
{"formula": "BaSn6Bi2", "space_group": "C2/m", "property": "plasma frequency and Fermi velocity", "method": {"name": "r²SCAN+rVV10", "program": "The DFT code and BoltzTraP2 26.3.1", "known_error": "In our tests on 28 metals, its plasma frequencies missed the measured ones by 13% in the median and were mostly too high, most of all in the magnets Fe and FeSn, at 1.7 and 2.6 times the measured."}, "notes": ["BoltzTraP2 interpolated the bands from 4214 irreducible k-points. The sums over the Fermi surface are at 300 K, without spin–orbit coupling. The plasma frequency is Drude's, unscreened. All electrons are taken to have one mean free path λ, which isn't calculated. Correlations that make electrons heavier are left out."], "values": {"plasma_frequency_eV": 3.36, "rms_fermi_velocity_1e5_m_per_s": 6.82, "resistivity_times_mean_free_path_1e-16_ohm_m2": 32.1, "lowest_plasma_frequency_eV": 2.28, "highest_plasma_frequency_eV": 4.08, "resistivity_times_mean_free_path_along_best_axis_1e-16_ohm_m2": 23.1, "resistivity_times_mean_free_path_along_worst_axis_1e-16_ohm_m2": 58.3}, "structure": {"cell": {"a": 7.977, "b": 10.845, "c": 6.711, "beta": 103.07}, "sites": [["Ba", "2a", 0, 0, 0], ["Sn", "4h", 0, 0.1375, 0.5], ["Sn", "8j", 0.1784, 0.2821, 0.2152], ["Bi", "4i", 0.4586, 0, 0.2693]], "relaxed_in": "r²SCAN+rVV10", "starting_structure": "a calculated one from the Alexandria database"}, "ground_state": {"method": "r²SCAN+rVV10", "program": "dft", "energy_above_hull_meV_per_atom": 71, "magnetic_order": "none"}, "notes_on_the_results": {"notes": ["The plasma frequency is 4.08 eV at 17° from c, 3.45 at 17° from the normal to the bc plane and 2.28 along b, with a root mean square of 3.36. On their own k-mesh, these sums have 0.29 states per eV and atom at the Fermi level.", "The resistivity times λ is 23.1 × 10⁻¹⁶ Ω m² at 18° from [10−1], 30.4 at 8° from [101] and 58.3 along b, with a harmonic mean of 32.1."]}, "run_times": {"this_property": ["r²SCAN+rVV10 single point with band energies, 10 runs (9 atoms, 160 k-points): from 12 s (bands at 89 k-points) to 62 s (bands at 2,107 k-points) on 16 vCPUs (AMD EPYC), summing to 5.3 min.", "BoltzTraP2, band interpolation and Boltzmann transport, 4 runs (9 atoms, 4 bands): from 5 s (553 irreducible k-points) to 14 s (1,535 irreducible k-points) on 4 vCPUs (AMD EPYC), summing to 31 s.", "BoltzTraP2, band interpolation and Boltzmann transport (9 atoms, 4 bands, 4,214 irreducible k-points): 41 s on 32 vCPUs (Intel Xeon).", "Together these used 1.8 vCPU-hours."]}}